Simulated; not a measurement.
{"formula": "Ni(NO3)2", "space_group": "Pa-3", "property": "relaxed structure and formation energy", "method": {"name": "r²SCAN+U (U = 2.4 eV on Ni)", "program": "dft", "known_error": "On oxides and halides with a U in our tests, it missed measured formation enthalpies by 0.03 eV per atom and volumes by 1% on average. Its competing phases and elements may have used any of our builds. Put on one zero, their energies agreed within 0.13 meV per atom in nine of ten, but about one magnetic run in fifty ended in another state."}, "notes": ["A learned potential took the relaxation's first steps, and DFT finished it. No distortion of lower symmetry was looked for, except any that an order of spins or orbitals brings, so the crystal may be unstable against one.", "The hull is built from a list of measured and predicted phases of these elements, in the same method. Most of those were relaxed by a learned potential and then loosely by DFT, which in a few left the potential's cell as it was.", "The energies of the metals with a U, and of O₂, F₂ and Cl₂, each have a shift that is fitted to measured formation enthalpies.", "The formation energy is relative to Ni's fitted energy, N₂ molecules and O₂'s fitted energy.", "In our tests on oxides of divalent Mn or Ni, the gap in r²SCAN with a U was mostly too narrow, by up to 1.8 eV.", "r²SCAN+U can choose the wrong magnetic order, or give one to a crystal that really has none."], "caution": "Some of these results are doubtful; see the notes after them.", "structure": {"cell": {"a": 7.409}, "sites": [["Ni", "4a", 0, 0, 0], ["N", "8c", 0.322, 0.322, 0.322], ["O", "24d", 0.0572, 0.7046, 0.3179]], "relaxed_in": "r²SCAN+U (U = 2.4 eV on Ni)", "before_relaxation": {"source": "a calculated one from the Open Quantum Materials Database", "space_group": "Pa-3", "cell": {"a": 7.262}, "sites": [["Ni", "4a", 0, 0, 0], ["N", "8c", 0.3216, 0.3216, 0.3216], ["O", "24d", 0.0521, 0.7033, 0.3121]]}}, "values": {"formation_energy_eV_per_atom": -0.596, "energy_above_hull_meV_per_atom": 0, "band_gap_eV": 3.83, "gap_is_direct": false, "least_direct_gap_eV": 3.86, "density_g_per_cm3": 2.98, "volume_Å3_per_atom": 11.3, "magnetic_order": "ferromagnetic", "kind_of_order_is_decided_in_this_method": false, "net_moment_μB_per_formula_unit": 2.0, "dimensions_of_bonding": 3, "is_polar": false, "nearest_neighbours_Å": {"N–O": 1.25, "Ni–O": 2.07}, "neighbours": {"Ni": "6 O at 2.07 Å [NiO₆ octahedron, angles 79 to 101°]", "N": "3 O at 1.25 Å", "O": "1 N at 1.25 Å and 1 Ni at 2.07 Å (N–O–Ni 130°)"}, "lowest_mixture_of_other_formulas": [{"formula": "N2O4", "space_group": "Im-3", "share_of_atoms": 0.667, "formation_energy_eV_per_atom": -0.275, "structure_is_from": "the Materials Project"}, {"formula": "Ni7O8", "space_group": "Fm-3m", "share_of_atoms": 0.238, "formation_energy_eV_per_atom": -1.166, "structure_is_from": "our own calculations"}, {"formula": "O2", "share_of_atoms": 0.095}], "energy_above_that_mixture_meV_per_atom": -135}, "measured": ["Measured on Ni(NO3)2 (phase not stated): formation enthalpy -99.2 kcal/mol (298 K).", "Measured on Ni(NO3)2 (phase not stated): formation enthalpy -101.5 kcal/mol (298 K).", "Measured on Ni(NO3)2 (phase not stated): formation enthalpy -428 kJ/mol.", "Measured: volume 10.85 Å³/atom (diffraction)."], "notes_on_the_results": {"notes": ["The lowest orders that were compared lie within 1 meV per magnetic atom of each other, so in this method the crystal would order only below about 10 K, if at all, unless other pairs of spins couple more strongly.", "Through its 6 O, Ni shares corners with 6 N. Through its 3 O, N shares corners with 3 Ni.", "Another structure of this formula, one built by analogy with a form of PdN₂O₆, in space group P2_1/c, lies 37 meV per atom above the crystal.", "The relaxed crystal is itself among the listed phases, one from the Materials Project, and the Materials Project or the COD lists a sample in its space group.", "The magnetic order is undecided, since the lowest states are too close to rank with confidence.", "The gap depends on the order: in r²SCAN+U and on the same k-points, another state, with opposed spins and no net moment, has a gap that is 0.08 eV wider.", "Occupations of the d shells' natural orbitals, out of 1 for each spin, with U = 2.4 eV on Ni: Ni, majority 1.00 × 2, 0.99 × 3 and minority 0.99 × 3, 0.13 × 2.", "The band gap is indirect, from Γ to a point near k = (0.21, 0.21, 0.21). Both edges of the gap belong to the majority spin. The least direct gap within one spin lies at Γ. Here k is in the reciprocal axes of the conventional cell."]}, "run_times": {"relaxation_and_ground_state": ["The learned potential PET-OMat, first guess at the structure, which DFT may not use (36 atoms): 7 s on 4 vCPUs (Intel Xeon).", "r²SCAN+U single point, 4 runs (36 atoms): from 9 s (3×3×3 k-mesh, light settings) to 20 s (3×3×3 k-mesh, spin-polarised) on 4 vCPUs (AMD EPYC), summing to 57 s.", "r²SCAN+U single point, 11 runs (spin-polarised): from 7 s (36 atoms, 3×3×3 k-mesh, light settings) to 62 s (72 atoms, 64 k-points) on 16 vCPUs, summing to 3.7 min.", "r²SCAN+U relaxation (36 atoms, 3×3×3 k-mesh, spin-polarised, 6 steps): 12 s on 16 vCPUs (AMD EPYC).", "r²SCAN+U single point with band energies, 2 runs (36 atoms, 128 k-points, spin-polarised): 16 s (bands at 15 k-points) and 19 s (bands at 9 k-points) on 16 vCPUs (AMD EPYC).", "Together these used 76 vCPU-minutes."]}}